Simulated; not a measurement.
{"formula": "Ca6Ir2Ag", "space_group": "Immm", "property": "optical response and colour of a metal", "method": {"name": "r²SCAN", "program": "dft", "known_error": "In our tests on 21 metals, its reflectance near 633 nm missed the measured one by 4 percentage points in the median, but by 19 to 28 in copper, TiN and AuAl₂, and in an earlier test by 38 in VN."}, "notes": ["The spectrum is that of independent particles, without local fields or spin–orbit coupling. The free electrons' damping isn't calculated, but taken as 0.1 eV. The transitions between bands are smeared by 0.1 eV, and their lifetimes, which would smooth peaks and dips, are left out.", "A reflectance is a flat surface's at normal incidence, and the colour is that of its mirror reflection in daylight. They and ε are means over polarisations. The film is free-standing and has that mean ε, and the sunlight is AM1.5G. The sphere is far smaller than the wavelength, and a value for a range is a mean over photon energy.", "The lowest plasmon is taken as the first energy at which ε₁ rises through zero with an ε₂ under 2, or under 5 if that zero is sharp. The strongest peak of energy loss can lie far higher. Over 8 eV ε₁ often grazes zero, so the plasmon can be many eV wide, and another zero could have counted. Its energy hasn't been tested against measurement."], "values": {"unscreened_plasma_energy_of_free_electrons_eV": 2.3, "least_unscreened_plasma_energy_over_polarisations_eV": 2.17, "polarisation_of_plasmon_and_onset": "none, as they are those of the mean ε", "lowest_plasmon_eV": 10.11, "interband_onset_eV": null, "reflectance_percent": {"450 nm": 49, "550 nm": 51, "633 nm": 57, "650 nm": 57}, "permittivity_at_633_nm": {"ε1": -5.3, "ε2": 14}, "interband_ε2": {"0.5 eV": 55, "0.75 eV": 39, "1 eV": 28, "1.25 eV": 22, "1.5 eV": 19, "2 eV": 13, "3 eV": 7.2, "5 eV": 3.9}, "plasmonic_quality_−ε1/ε2_at_633_nm": 0.39, "colour_CIELAB": {"L*": 77, "a*": 4, "b*": 3, "C*": 5}, "sunlight_absorbed_by_an_opaque_piece_percent": 43, "daylight_through_a_10_nm_film_percent": 38, "width_of_hyperbolic_range_eV": 0.0, "absorption_of_a_small_sphere_in_water_um2_per_um3": {"400 to 700 nm": 28, "700 to 1350 nm": 6.8}, "mean_interband_ε2_from_800_to_2500_nm": 31}, "structure": {"cell": {"a": 9.592, "b": 9.629, "c": 10.792}, "sites": [["Ca", "8l", 0, 0.1724, 0.1585], ["Ca", "8m", 0.297, 0, 0.2466], ["Ca", "8n", 0.3217, 0.2841, 0], ["Ir", "4e", 0.1981, 0, 0], ["Ir", "4i", 0, 0, 0.3803], ["Ag", "2b", 0, 0.5, 0.5], ["Ag", "2d", 0.5, 0, 0.5]], "relaxed_in": "r²SCAN", "starting_structure": "a calculated one from the Alexandria database"}, "ground_state": {"method": "r²SCAN", "program": "dft", "energy_above_hull_meV_per_atom": 24, "magnetic_order": "none"}, "notes_on_the_results": {"notes": ["The free electrons' plasma energy is 2.30 eV (2.4 along a, 2.3 along b and 2.2 along c). With the transitions between bands, the lowest plasmon lies at 10.11 eV, where the mean ε₁ rises through zero and ε₂, with the free electrons' part, is 0.87. By axis, the lowest plasmons are: none under 8 eV (a zero at 4.28 eV is too damped) along a, 4.47 eV along b and none under 8 eV (a zero at 0.66 eV is too damped) along c.", "The mean ε₂ of the transitions between bands is already over 1 at 0.3 eV, the lowest energy that is looked at, so no onset is given. A clear window, in which it stays under 1 just above the plasmon, is looked for only where the plasmon lies under 5 eV.", "At 633 nm, depending on the polarisation, it reflects 57% along a, 53% along b and 60% along c, a contrast of 6 points by the unrounded values.", "The absorption of a small sphere of it in water has no strong, clear peak between 0.5 and 5 eV, but rises to 91 μm² per μm³ by 5 eV. The sphere's plasmon needs ε₁ near −3.5 and a small ε₂.", "From 4.29 eV to 4.81 eV, ε₁ is negative for one polarisation and positive for another, and that is the widest of several such stretches. But to count as hyperbolic it has to be larger in size than ε₂ in both, and no such range is 0.05 eV wide. Within that stretch it comes nearest at 4.60 eV, where ε is −0.42 + 4.5i along a, 0.75 + 3.6i along b and −1.3 + 4.2i along c."]}, "run_times": {"this_property": ["r²SCAN single point with independent-particle optics (18 atoms, 5×5×5 k-mesh, 331 bands, k·p interpolation between the k-points): 90 s on 16 vCPUs (AMD EPYC)."]}}